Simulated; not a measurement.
{"formula": "Bi2ZnO6", "space_group": "P-31m", "property": "Bader charges", "method": {"name": "r²SCAN, with Bader's analysis of the density", "program": "our DFT code", "known_error": "In our tests on over 100 crystals, our DFT code's and VASP's mean charges of an element differed by 0.01 e in the median, and by about 0.3 e at most, in perchlorates, where our DFT code's match a calculation with all the electrons."}, "notes": ["A Bader charge is not an oxidation state: in a salt it's usually smaller, and in an alloy it also counts how the atoms share the space.", "Our own script averages the atoms' charges, and gives any maximum of the density on a bond between two like atoms of a non-metal or metalloid to those atoms.", "The values leave out spin–orbit coupling.", "The remaining notes are on the crystal's structure and ground state.", "The gap of an oxide of Zn, Cd, In or tetravalent Sn in r²SCAN is often half the real one."], "caution": "The crystal's structure or ground state is in some doubt; see the notes after the results.", "values": {"mean_charges_e": {"Bi": 2.57, "Zn": 1.45, "O": -1.1}, "mean_basin_volumes_Å3": {"Bi": 12.7, "Zn": 9.6, "O": 13.3}}, "structure": {"cell": {"a": 5.451, "c": 4.469}, "sites": [["Bi", "2c", "1/3", "2/3", 0], ["Zn", "1b", 0, 0, 0.5], ["O", "6k", 0.3397, 0, 0.2492]], "relaxed_in": "r²SCAN", "starting_structure": "a calculated one from the Alexandria database"}, "ground_state": {"method": "r²SCAN", "program": "our DFT code", "energy_above_hull_meV_per_atom": 162, "magnetic_order": "none"}, "notes_on_the_results": {"notes": ["The remaining notes are on the crystal's structure and ground state.", "Another structure of this formula, one built by analogy with a form of Bi₂MgO₆, in space group P4_2/mnm, lies 114 meV per atom below the crystal."]}, "run_times": {"this_property": ["Our DFT code, r²SCAN single point with Bader charges (9 atoms, 441 k-points): 16 s on 4 vCPUs (Intel Xeon)."]}}